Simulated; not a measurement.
{"formula": "MoNi2Rh", "space_group": "Pmm2", "property": "orbital make-up of the electronic states", "method": {"name": "r²SCAN, with Löwdin's projections of the states", "program": "our DFT code", "known_error": "In our tests on 61 crystals, our DFT code and VASP agreed within 0.05 eV on a centre and 1 point on a share nine times in ten, but another choice of orbitals often changes a share by 10 to 60% of itself, and typically moves a centre by 0.1 eV, or by 0.3 for an early metal's d and 0.7 for a metal's p."}, "notes": ["Our DFT code projects the states on free atoms' orbitals, made orthogonal by Löwdin's method, and our own script averages over energy, so counts and shares are approximate.", "A shell's centre is the mean energy of the middle 80% of its filled states, over all its element's atoms, and its marks are the means around their 10% and 90% points. Its count includes its share of the bonds, so a formally empty shell has one too.", "Energies are from the Fermi level, and states are counted down to −12 eV, or −17 for Mo 4d. A shell may have gaps between its marks, so its centre is a mean and needn't be a level. Weight in a distant band can pull a mark far out, and the centre too.", "Densities of states are of both spins, and are converged to about 5%, except beside narrow peaks and in dips. Those at the Fermi level are averaged over about 0.1 eV, so beside a steep edge they take in its tail.", "The rest of the states lies in shells that aren't named, such as most elements' outer s, or in no orbital, as between the atoms. Most metals' empty p shells aren't projected on, so their neighbours' counts and shares take in part of that weight."], "caution": "The crystal's structure or ground state is in some doubt; see the notes after the results.", "values": {"filled_shells": {"Mo 4d": {"electrons_per_atom": 5.2, "centre_eV": -3.32, "lower_mark_eV": -5.5, "upper_mark_eV": -0.9}, "Ni 3d": {"electrons_per_atom": 8.8, "centre_eV": -2.18, "lower_mark_eV": -4.1, "upper_mark_eV": -0.8}, "Rh 4d": {"electrons_per_atom": 8.2, "centre_eV": -3.45, "lower_mark_eV": -5.5, "upper_mark_eV": -1.0}}, "states_at_the_fermi_level_per_eV_per_atom": 0.69, "mean_states_per_eV_per_atom_in_ranges_from_the_fermi_level": {"−1.5 to 0 eV": 1.27, "−0.3 to 0 eV": 0.86, "0 to 0.3 eV": 0.81, "0 to 1.5 eV": 0.93}, "shares_at_the_fermi_level_percent": {"Ni 3d": 43, "Mo 4d": 28, "Rh 4d": 18, "the rest": 11}, "states_at_the_fermi_level_per_eV_per_atom_of_its_element": {"Mo 4d": 0.77, "Ni 3d": 0.59, "Rh 4d": 0.51}}, "structure": {"cell": {"a": 4.197, "b": 5.249, "c": 4.542}, "sites": [["Mo", "1a", 0, 0, 0], ["Mo", "1d", 0.5, 0.5, 0.3117], ["Ni", "1b", 0, 0.5, 0.9973], ["Ni", "1c", 0.5, 0, 0.3227], ["Ni", "2g", 0, 0.2472, 0.4806], ["Rh", "2h", 0.5, 0.2511, 0.8162]], "relaxed_in": "r²SCAN", "starting_structure": "a calculated one, made by putting other elements into a structure from the Materials Project or the Crystallography Open Database and relaxing it with the learned potential PET-OMat"}, "ground_state": {"method": "r²SCAN", "program": "our DFT code", "energy_above_hull_meV_per_atom": 32, "magnetic_order": "none"}, "notes_on_the_results": {"notes": ["Within 1.5 eV of the Fermi level the density of states, per eV and atom and averaged over about 0.1 eV, is highest (2.04) at −1.35 eV. Within 1.5 eV of the Fermi level it is lowest (0.66) at +0.80 eV.", "The remaining notes are on the crystal's structure and ground state.", "The crystal lies 32 meV per atom above another structure of this formula, one built by analogy with a form of MoNi₂Ir, in space group Pnma."]}, "run_times": {"this_property": ["Our DFT code, r²SCAN single point with density of states (8 atoms, 504 k-points, 3,120-point k-mesh for the density of states): 50 s on 16 vCPUs (AMD EPYC)."]}}